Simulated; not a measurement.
{"formula": "Ta2Pt3S8", "space_group": "Pbam", "property": "electronic permittivity and Born charges", "method": {"name": "HSE06 perturbation theory, with the ions held, on the structure from r²SCAN", "program": "dft", "known_error": "In our tests of HSE06 on 19 crystals without moments, the electronic permittivity was typically 2% from the measured one, and at worst 35% too low."}, "notes": ["The structure's stability wasn't tested in HSE06.", "The values leave out spin–orbit coupling."], "caution": "Some of these results are doubtful; see the notes after them.", "structure": {"cell": {"a": 10.618, "b": 14.634, "c": 3.46}, "sites": [["Pt", "2a", 0, 0, 0], ["Pt", "4g", 0.1416, 0.2751, 0], ["Ta", "4h", 0.199, 0.8761, 0.5], ["S", "4g", 0.0321, 0.8427, 0], ["S", "4g", 0.2204, 0.9982, 0], ["S", "4h", 0.0703, 0.372, 0.5], ["S", "4h", 0.2362, 0.7107, 0.5]], "relaxed_in": "r²SCAN", "starting_structure": "a calculated one from the Materials Project"}, "values": {"electronic_permittivity": null, "refractive_index": null, "principal_refractive_indices": null, "birefringence": null, "reflectance_below_the_gap": null, "electronic_polarisability_Å3_per_formula_unit": null, "electronic_permittivity_tensor": null, "born_charges_e": null}, "ground_state": {"method": "r²SCAN", "program": "dft", "energy_above_hull_meV_per_atom": 0, "magnetic_order": "none"}, "notes_on_the_results": {"notes": ["Those differ slightly, which adds to the error of any difference between the runs, and can by itself fail a check.", "The numbers that follow are only as calculated, and are too unsure to count as results. The response to a field didn't converge with the k-points of our usual mesh, and no finer one was run.", "Electronic permittivity ε∞, with the ions held: 8.15 along a, 8.10 along b and 10.56 along c, with a mean of 8.94. Well below the gap and above the vibrations, the mean gives a refractive index of 2.989, and the birefringence is 0.403.", "Born charges in e, as means over directions, with their range over an element's sites: Pt −1.14 to +0.07, Ta +3.57, S −1.03 to −0.53.", "Where the gap without exact exchange is narrow or closed, as it is here, HSE06's electronic permittivity can be far off.", "The remaining notes are on the crystal's structure and ground state.", "At its size, the gap in r²SCAN is typically 20 to 40% too narrow, by our tests, and can be under half the real one."]}, "run_times": {"this_property": ["HSE06 single point (26 atoms, 20 k-points): 41 s on 16 vCPUs (AMD EPYC).", "HSE06 DFPT permittivity and Born charges with their ground state (26 atoms, 20 k-points): 44 min on 32 vCPUs (AMD EPYC).", "r²SCAN DFPT permittivity and Born charges with their ground state (26 atoms, 20 k-points): 3.4 min on 16 vCPUs (AMD EPYC).", "r²SCAN DFPT permittivity and Born charges with their ground state (26 atoms, 60 k-points, 300-point k-mesh for the density and further k-points of its own for the field's response): 4.8 min on 16 vCPUs (AMD EPYC).", "Together these used 26 vCPU-hours."]}}